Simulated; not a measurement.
{"formula": "K2Cu3(SeO3)4", "space_group": "P-1", "property": "band gap", "method": {"name": "HSE06, without phonons or spin–orbit coupling", "program": "dft", "known_error": "In our tests on nine magnetic oxides of copper, HSE06's gap was always wider than the measured one, by 1.4 eV on average."}, "notes": ["Whether the gap is direct is judged in the zone of the magnetic cell, which is twice as large as the crystal's primitive cell and folds its bands.", "Excitations within a partly filled d shell can absorb light far below this gap.", "The remaining notes are on the crystal's structure and ground state.", "r²SCAN can choose the wrong magnetic order, or give one to a crystal that really has none."], "values": {"band_gap_eV": 3.59, "gap_type": "indirect, but nearly direct", "least_direct_gap_eV": 3.62, "sizes_of_the_largest_moments_within_atomic_spheres_μB": {"Cu": 0.77, "O": 0.11}}, "structure": {"cell": {"a": 5.435, "b": 7.232, "c": 8.376, "alpha": 96.68, "beta": 108.44, "gamma": 92.81}, "sites": [["K", "2i", 0.1483, 0.5804, 0.2894], ["Cu", "1a", 0, 0, 0], ["Cu", "2i", 0.3971, 0.7424, 0.776], ["Se", "2i", 0.1983, 0.1352, 0.4186], ["Se", "2i", 0.427, 0.1885, 0.8728], ["O", "2i", 0.0508, 0.7245, 0.6101], ["O", "2i", 0.1148, 0.9707, 0.2421], ["O", "2i", 0.2714, 0.2128, 0.0308], ["O", "2i", 0.272, 0.7606, 0.9705], ["O", "2i", 0.3751, 0.3769, 0.7773], ["O", "2i", 0.4426, 0.2785, 0.3986]], "relaxed_in": "r²SCAN", "starting_structure": "a calculated one from the Materials Project"}, "ground_state": {"method": "r²SCAN", "program": "dft", "energy_above_hull_meV_per_atom": 0, "band_gap_eV": 1.16, "magnetic_order": "antiferromagnetic"}, "run_times": {"this_property": ["HSE06 single point with band energies (42 atoms, 18 k-points, bands at 6 k-points, spin-polarised): 3.9 min on 32 vCPUs (Intel Xeon)."]}}